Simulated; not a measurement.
{"formula": "Ba4Ir3NbO12", "space_group": "R-3m", "property": "electronic permittivity and Born charges", "method": {"name": "HSE06 perturbation theory, with the ions held, on the structure from r²SCAN", "program": "dft", "known_error": "In our tests of HSE06 on 19 crystals without moments, the electronic permittivity was typically 2% from the measured one, and at worst 35% too low."}, "notes": ["The indices and the reflectance, at normal incidence, hold well below the gap and above the vibrations, and the polarisability is by Clausius and Mossotti's relation. A single permittivity is a mean over directions, and the single index and the reflectance follow from the mean electronic permittivity. The principal indices are listed lowest first, and the birefringence is their spread.", "Tensors have x along a and y in the plane of a and b, and a Born tensor is that of the atom at its site's listed position, with a row for each direction of the field. An element's sites are numbered in the structure's order.", "The structure's stability wasn't tested in HSE06.", "The values leave out spin–orbit coupling."], "caution": "Some of these results are doubtful; see the notes after them.", "values": {"electronic_permittivity": 6.42, "refractive_index": 2.53, "principal_refractive_indices": [2.226, 2.226, 3.057], "birefringence": 0.831, "reflectance_below_the_gap": 0.188, "electronic_polarisability_Å3_per_formula_unit": 42.4, "electronic_permittivity_tensor": [[4.95, 0, 0], [0, 4.95, 0], [0, 0, 9.34]], "born_charges_e": [{"site": "Ba1", "mean": 3.29, "tensor": [[3.14, 0, 0], [0, 3.14, 0], [0, 0, 3.59]]}, {"site": "Ba2", "mean": 2.71, "tensor": [[3.07, 0, 0], [0, 3.07, 0], [0, 0, 1.98]]}, {"site": "Ir1", "mean": 4.84, "tensor": [[1.53, 0, 0], [0, 1.53, 0], [0, 0, 11.44]]}, {"site": "Ir2", "mean": 1.03, "tensor": [[2.47, 0, 0], [0, 2.47, 0], [0, 0, -1.85]]}, {"site": "Nb", "mean": 10.24, "tensor": [[8.54, 0, 0], [0, 8.54, 0], [0, 0, 13.64]]}, {"site": "O1", "mean": -1.69, "tensor": [[-2.21, 0.64, -0.04], [0.64, -1.47, 0.03], [-0.23, 0.13, -1.38]]}, {"site": "O2", "mean": -3.17, "tensor": [[-3.33, 1.04, -1.38], [1.04, -2.13, 0.8], [-2.93, 1.69, -4.04]]}]}, "structure": {"cell": {"a": 5.784, "c": 28.605}, "sites": [["Ba", "6c", 0, 0, 0.2143], ["Ba", "6c", 0, 0, 0.3707], ["Ir", "3a", 0, 0, 0], ["Ir", "6c", 0, 0, 0.0877], ["Nb", "3b", 0, 0, 0.5], ["O", "18h", 0.1599, 0.8401, 0.9563], ["O", "18h", 0.1637, 0.8363, 0.5394]], "relaxed_in": "r²SCAN", "starting_structure": "a guess, made by putting other elements into another crystal's structure, and relaxing or resizing it with learned potentials"}, "ground_state": {"method": "r²SCAN", "program": "dft", "energy_above_hull_meV_per_atom": 0, "magnetic_order": "none"}, "notes_on_the_results": {"notes": ["Where the gap without exact exchange is narrow or closed, as it is here, HSE06's electronic permittivity can be far off.", "The remaining notes are on the crystal's structure and ground state.", "In r²SCAN, a gap as narrow as this crystal's is often half the real one, or less."]}, "run_times": {"this_property": ["HSE06 single point (20 atoms, 32 k-points): 21 s on 16 vCPUs (AMD EPYC).", "HSE06 DFPT permittivity and Born charges with their ground state (20 atoms, 32 k-points, further k-points of its own for the field's response): 5.0 min on 32 vCPUs (AMD EPYC).", "Together these used 2.8 vCPU-hours."]}}